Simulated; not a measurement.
{"formula": "Ca8IrPd2", "space_group": "C2/m", "property": "plasma frequency and Fermi velocity", "method": {"name": "r²SCAN", "program": "The DFT code and BoltzTraP2 26.3.1", "known_error": "In our tests on 28 metals, its plasma frequencies missed the measured ones by 13% in the median and were mostly too high, most of all in the magnets Fe and FeSn, at 1.7 and 2.6 times the measured."}, "notes": ["BoltzTraP2 interpolated the bands from 3946 irreducible k-points. The sums over the Fermi surface are at 300 K, without spin–orbit coupling. The plasma frequency is Drude's, unscreened. All electrons are taken to have one mean free path λ, which isn't calculated. Correlations that make electrons heavier are left out."], "values": {"plasma_frequency_eV": 2.62, "rms_fermi_velocity_1e5_m_per_s": 3.72, "resistivity_times_mean_free_path_1e-16_ohm_m2": 28.6, "lowest_plasma_frequency_eV": 2.41, "highest_plasma_frequency_eV": 2.78, "resistivity_times_mean_free_path_along_best_axis_1e-16_ohm_m2": 25.8, "resistivity_times_mean_free_path_along_worst_axis_1e-16_ohm_m2": 32.0}, "structure": {"cell": {"a": 18.521, "b": 5.001, "c": 7.043, "beta": 106.93}, "sites": [["Ca", "4i", 0.091, 0, 0.4232], ["Ca", "4i", 0.1623, 0, 0.9599], ["Ca", "4i", 0.29, 0, 0.6831], ["Ca", "4i", 0.4667, 0, 0.1908], ["Ir", "2a", 0, 0, 0], ["Pd", "4i", 0.3147, 0, 0.2933]], "relaxed_in": "r²SCAN", "starting_structure": "a calculated one from the Alexandria database"}, "ground_state": {"method": "r²SCAN", "program": "dft", "energy_above_hull_meV_per_atom": 76, "magnetic_order": "none"}, "notes_on_the_results": {"notes": ["The plasma frequency is 2.78 eV at 2° from c, 2.66 along b and 2.41 at 2° from the normal to the bc plane, with a root mean square of 2.62. On their own k-mesh, these sums have 0.54 states per eV and atom at the Fermi level.", "The resistivity times λ is 25.8 × 10⁻¹⁶ Ω m² at 8° from the normal to the ab plane, 28.5 along b and 32.0 at 8° from a, with a harmonic mean of 28.6."]}, "run_times": {"this_property": ["r²SCAN single point with band energies, 11 runs (11 atoms, 196 k-points): from 19 s (bands at 70 k-points) to 1.8 min (bands at 1,315 k-points) on 16 vCPUs (Intel Xeon), summing to 9.6 min.", "BoltzTraP2, band interpolation and Boltzmann transport, 4 runs (11 atoms, 6 bands): from 2 s (70 irreducible k-points) to 6 s (1,403 irreducible k-points) on 4 vCPUs (AMD EPYC), summing to 12 s.", "BoltzTraP2, band interpolation and Boltzmann transport (11 atoms, 6 bands, 3,946 irreducible k-points): 30 s on 32 vCPUs (AMD EPYC).", "Together these used 2.8 vCPU-hours."]}}